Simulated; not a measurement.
{"formula": "Sr2Pt4In3Bi", "space_group": "P-4m2", "property": "Bader charges", "method": {"name": "r²SCAN, with Bader's analysis of the density", "program": "our DFT code", "known_error": "In our tests on over 100 crystals, our DFT code's and VASP's mean charges of an element differed by 0.01 e in the median, and by about 0.3 e at most, in perchlorates, where our DFT code's match a calculation with all the electrons."}, "notes": ["Sites are numbered by element in the order of the structure's list, and are given only where an element's atoms differ by 0.05 e or more.", "A Bader charge is not an oxidation state: in a salt it's usually smaller, and in an alloy it also counts how the atoms share the space.", "Our own script averages the atoms' charges, and gives any maximum of the density on a bond between two like atoms of a non-metal or metalloid to those atoms.", "Electrons between the atoms, as in an electride, count as an atom's unless the density has a maximum there.", "The values leave out spin–orbit coupling."], "values": {"mean_charges_e": {"Sr": 1.47, "Pt": -1.21, "In": 0.55, "Bi": 0.27}, "charges_of_unlike_sites_e": {"Pt1": -1.1, "Pt2": -1.1, "Pt3": -1.32}, "mean_basin_volumes_Å3": {"Sr": 19.8, "Pt": 28.4, "In": 20.2, "Bi": 26.1}}, "structure": {"cell": {"a": 4.781, "c": 10.499}, "sites": [["Sr", "2g", 0, 0.5, 0.2327], ["Pt", "1a", 0, 0, 0], ["Pt", "1b", 0.5, 0.5, 0], ["Pt", "2g", 0, 0.5, 0.6306], ["In", "1c", 0.5, 0.5, 0.5], ["In", "2g", 0, 0.5, 0.8824], ["Bi", "1d", 0, 0, 0.5]], "relaxed_in": "r²SCAN", "starting_structure": "a calculated one from the Alexandria database"}, "ground_state": {"method": "r²SCAN", "program": "our DFT code", "energy_above_hull_meV_per_atom": 60, "magnetic_order": "none"}, "run_times": {"this_property": ["Our DFT code, r²SCAN single point with Bader charges (10 atoms, 384 k-points): 46 s on 4 vCPUs (AMD EPYC)."]}}